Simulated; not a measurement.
{"formula": "Si5O(PO4)6", "space_group": "R-3", "property": "point defect", "of": {"defect": "Cl on O's site", "site": ["O", "18f", 0.0647, 0.2092, 0.9593]}, "method": {"name": "r²SCAN supercell at one k-point, searched from several starting structures in PBEsol, corrected for its size, and set against HSE06's band edges", "program": "VASP 6.6.1, with our DFT code for the band edges and the permittivity, and pydefect 0.10.1 for the correction"}, "notes": ["A charge more negative than −1 would be unusual for this defect, and isn't counted. Its last electrons may be trapped on the host's atoms beside it. Whether a charge more negative than −1 is stable isn't known, since that turns on an energy that this method can't give.", "The remaining notes are on the crystal's structure and ground state.", "The gap in r²SCAN is typically 20 to 30% too narrow, by our tests."], "caution": "Some of these results are doubtful; see the notes after them.", "values": {"host_band_gap_eV": 7.84, "stable_charges": [1, -1], "further_charges_may_be_stable": true, "transition_levels": [{"charges": "+1/-1", "above_valence_band_eV": 4.36, "below_conduction_band_eV": 3.49}], "formation_energy_with_fermi_level_at_valence_band_top_eV": {"+1": -1.54, "0": 3.67, "-1": 7.17}, "formation_energy_with_fermi_level_in_mid_gap_eV": 2.38, "growth_for_these_energies": {"favours_the_defect": "most", "chemical_potentials_from_elements_at_0_K_eV": {"Cl": -1.2, "O": -3.23}, "in_equilibrium_with": ["Cl₂ gas at 1000 K and 1 bar", "elemental P", "solid SiO₂ from the Materials Project"]}}, "structure": {"cell": {"a": 7.868, "c": 24.196}, "sites": [["Si", "3a", 0, 0, 0], ["Si", "6c", 0, 0, 0.1799], ["Si", "6c", 0, 0, 0.4342], ["P", "18f", 0.0191, 0.2856, 0.9075], ["O", "3b", 0, 0, 0.5], ["O", "18f", 0.0206, 0.8188, 0.4101], ["O", "18f", 0.0647, 0.2092, 0.9593], ["O", "18f", 0.0804, 0.8742, 0.7783], ["O", "18f", 0.0828, 0.87, 0.1374]], "relaxed_in": "r²SCAN", "starting_structure": "a calculated one from the Materials Project"}, "ground_state": {"method": "r²SCAN", "program": "our DFT code", "energy_above_hull_meV_per_atom": 0, "magnetic_order": "none"}, "notes_on_the_results": {"notes": ["Charges from +1 to −3 were calculated, in a supercell of 108 atoms whose images lie 9.3 Å apart. There, at one mean-value k-point, away from Γ, VASP relaxed 22 defect structures with PBEsol, and then, with r²SCAN, the best at each charge that the defect held. A relaxation stops, often at its first step in the second functional, once it is predicted to gain under 4 meV more in the first or 8 meV in the second, and that gain is counted. One that runs out of steps may have up to 50 meV left. The size correction (after Kumagai and Oba) uses a static permittivity of 5.0 to 5.4 by axis. Of three sites it is on the one that is lowest at a charge of +1, by 0.26 and 0.42 eV in PBEsol. Its other charges were started only there, and on another site its levels may differ. Of the five sites that O has, only three were calculated.", "Aligned by the mean electrostatic potential, HSE06's valence-band top lies 0.90 eV below r²SCAN's, and its conduction-band bottom 0.26 eV above r²SCAN's, whose gap is 6.69 eV with the supercell's settings. Unless it is said below, a deep level stays put while those edges move, so its depth changes by that edge's shift.", "The level (+1/−1) takes more than one electron at once (negative U), and there the charge 0 lies 0.85 eV higher.", "At a charge of +1, it has 1 P at 1.98 Å, where O had 1 P at 1.51 Å and 1 Si at 1.76 Å (of which 1 Si is now 2.54 Å away), and lies 0.8 Å off the site. At a charge of −1, it has 1 Si at 2.19 Å, where O had 1 P at 1.51 Å and 1 Si at 1.76 Å (of which 1 Si is now 4.34 Å away and 1 P is now 3.43 Å away), and lies 3.1 Å off the site. At a charge of −2, with one unpaired electron and 48% of the atoms' spin on one Si, it has 1 Si at 2.17 Å, where O had 1 P at 1.51 Å and 1 Si at 1.76 Å (of which 1 Si is now 4.32 Å away and 1 P is now 3.34 Å away), and lies 3.1 Å off the site.", "At a charge of −3 it or the atoms near it can rearrange, but the best such structure that was found misses being stable by 0.20 eV where it comes nearest: it has 1 Si at 2.16 Å and 1 O at 2.63 Å, where O had 1 P at 1.51 Å and 1 Si at 1.76 Å (of which 1 Si is now 4.12 Å away and 1 P is now 3.31 Å away), and lies 3.1 Å off the site, and 3 O atoms have moved 0.6 to 0.8 Å away from the defect's site.", "The following capture's numbers are only for information, and aren't settled, since the energy of one of its two charges isn't. At a charge of −2 the defect can capture a hole from the valence-band top, which frees 7.52 eV. The atoms then move, by 4.9 amu^½ Å in mass-weighted distance, and give 1.73 eV to phonons, so the emission peaks at 5.78 eV. Of that relaxation, 0.36 eV is the correction for the cell's size, mostly for the ions' polarisation beyond it. The motion and its forces are only those within the cell. By the forces that set off that motion, the phonons' mean energy is 83 meV, and so the Huang–Rhys factor is 21. That makes the band 0.89 eV wide at half its height in the cold, and 0.93 eV at 300 K. The two states' parabolas cross 4.8 eV up, which is the classical barrier to capture without light. Any error in HSE06's gap passes into these energies.", "These numbers aren't settled, and are only for information. With the Fermi level at the valence-band top, the formation energy came out at 14.69 eV at a charge of −2 and 22.73 eV at −3. Counted from the valence-band top, the runs put the level (−1/−2) at 7.52 eV.", "Cl₂ and O₂ are taken as no richer than at 1000 K and 1 bar, and all else is at 0 K. With the Fermi level less than 1.54 eV above the valence-band top, or less than 0.67 eV below the conduction-band bottom, its energy is below zero, so it would form until it had pushed the Fermi level back. The supercell's shape and volume were held, and the strain around this Cl reaches its images, so the formation energies may be too high or too low.", "At a charge of −1 and −2 it has moved so far that it is really an interstitial beside a vacancy. Only the nearest neighbours are listed, so longer bonds may be left out. HSE06 often makes so wide a gap too narrow, by a few tenths of an eV or, in the widest, by over 2 eV, so levels may lie further from one edge or both than is given, and one just inside the true gap may be missed. The edges' error also passes into the formation energies of charged states, and of those with a shallow or localised carrier."], "on_the_method": {"known_error": "Twenty donors' levels were 0.15 eV from measured ones on average, but the seven deeper than 0.1 eV were 0.4 off and the worst 1.4; formation energies were 0.5 eV off for Schottky and Frenkel pairs, nearly all in halides, and a like calculation of neutral oxygen vacancies was 0.8 eV off."}}, "run_times": {"this_property": ["Our DFT code, r²SCAN single point (36 atoms, 25 k-points): 10 s on 4 vCPUs (AMD EPYC).", "Our DFT code, HSE06 single point with band energies (36 atoms, 16 k-points, bands at 1 k-point): 66 s on 16 vCPUs (AMD EPYC).", "Our DFT code, r²SCAN single point with band energies (36 atoms, 4×4×4 k-mesh, bands at 4 k-points): 8 s on 16 vCPUs (AMD EPYC).", "Our DFT code, r²SCAN DFPT Γ-point phonons, permittivity and Born charges with their ground state (36 atoms, 25 k-points, further k-points of its own for the field's response): 82 s on 16 vCPUs (AMD EPYC).", "pydefect, finite-size charge corrections, 25 runs: 2 to 3 s each on 4 vCPUs (AMD EPYC), summing to 65 s.", "Its runs, timed or not, include those on the perfect crystal, and any on an element, but not those behind its hull of competing phases."]}}